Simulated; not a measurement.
{"formula": "Li3SmY2S6", "space_group": "C2/m", "property": "effective masses", "method": {"name": "r²SCAN without spin–orbit coupling or phonons, as the bare bands' conductivity masses, averaged over each edge's carriers at 300 K", "program": "Our DFT code and BoltzTraP2 26.3.1", "known_error": "We have no test with 4f electrons in the core, and in our tests against HSE06 with spin–orbit coupling, r²SCAN's mean masses were 8% off for the electrons of 12 semiconductors and 13% off for the holes of nine, which were mostly too light."}, "notes": ["A carrier's mass is the harmonic mean over directions.", "The distance to the next band is the least at one k-point, among the states within 0.1 eV of the edge.", "Real 4f levels, which are left out, can lie within the gap, and then take the place of a band edge.", "Coordinates of k are in the reciprocal axes of the conventional cell.", "The remaining notes are on the crystal's structure and ground state.", "Sm is calculated as trivalent, with its 4f electrons held in the core, so their moment and levels are left out. Its PAW file is pslibrary's, regenerated with an added f projector that was set by agreement with VASP.", "Sm's empty 4f level may really lie below the conduction band, and narrow the gap.", "The gap in r²SCAN is usually too narrow, unless a real 4f level lies inside it."], "structure": {"cell": {"a": 6.823, "b": 11.82, "c": 6.589, "beta": 110.16}, "sites": [["Li", "2a", 0, 0, 0], ["Li", "4g", 0, 0.3305, 0], ["Sm", "2d", 0, 0.5, 0.5], ["Y", "4h", 0, 0.1665, 0.5], ["S", "4i", 0.2449, 0, 0.7515], ["S", "8j", 0.2472, 0.1694, 0.2494]], "relaxed_in": "r²SCAN", "starting_structure": "a calculated one from the Alexandria database"}, "values": {"electron_mass_mₑ": 0.49, "electron_masses_by_direction_mₑ": {"along b": 0.46, "along a": 0.46, "normal to the ab plane": 0.56}, "electron_density_of_states_mass_mₑ": 1.2, "effective_density_of_conduction_states_at_300_K_per_cm3": 3.4e+19, "conduction_bottom_at": "zone-boundary point k = (0, 1, 0)", "distance_to_the_next_conduction_band_eV": 0.59, "hole_mass_mₑ": 0.97, "hole_masses_by_direction_mₑ": {"normal to the ab plane": 0.45, "along a": 2.3, "along b": 2.3}, "hole_density_of_states_mass_mₑ": 2.6, "effective_density_of_valence_states_at_300_K_per_cm3": 1.1e+20, "valence_top_at": "Γ", "distance_to_the_next_valence_band_eV": 0.09}, "ground_state": {"method": "r²SCAN", "program": "our DFT code", "energy_above_hull_meV_per_atom": 1, "magnetic_order_without_4f_moments": "none"}, "run_times": {"this_property": ["Our DFT code, r²SCAN single point with band energies, 5 runs (12 atoms, 36 k-points): from 11 s (bands at 264 k-points) to 25 s (bands at 320 k-points) on 16 vCPUs (Intel Xeon), summing to 79 s.", "Our DFT code, r²SCAN single point with band energies (12 atoms, 36 k-points, bands at 1 k-point): 11 s on 4 vCPUs (Intel Xeon).", "BoltzTraP2, band interpolation and Boltzmann transport (12 atoms, 6 bands, 599 irreducible k-points): 9 s on 4 vCPUs (AMD EPYC).", "Together these used 22 vCPU-minutes."]}}